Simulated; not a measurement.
{"formula": "Gd2Tl", "space_group": "P6_3/mmc", "property": "magnetic ground state among collinear orders", "method": {"name": "r²SCAN", "program": "dft", "known_error": "On compounds whose moments are Gd's in our tests, it told rightly whether a magnet has a net moment or is an antiferromagnet in 74 of 88, and gave a net moment to 14 of the 68 antiferromagnets. Its competing phases and elements may have used one too. Put on one zero, their energies agreed within 0.13 meV per atom in nine of ten, but about one magnetic run in fifty ended in another state."}, "notes": ["The moments are spins alone, and a site's is that within a sphere whose radius is about 0.4 of its atom's shortest bond.", "A label such as Gd1 counts that element's sites, in the structure's order.", "The values with spin–orbit coupling rest on a further run, with no atom moved and the spins started along c. All the others leave it out.", "r²SCAN can choose the wrong magnetic order in a metal."], "caution": "Some of these results are doubtful; see the notes after them.", "values": {"magnetic_order": "antiferromagnetic", "kind_of_order_is_decided_in_this_method": true, "net_moment_μB_per_formula_unit": 0.0, "site_moments_μB": {"Gd1": [7.66, -7.66], "Gd2": [7.33, -7.33]}, "with_spin_orbit": {"sizes_of_spin_moments_μB": {"Gd": {"from": 7.3, "to": 7.64}}}, "without_it_on_the_same_k_points": {"sizes_of_spin_moments_μB": {"Gd": {"from": 7.33, "to": 7.66}}}, "list_of_orders": [{"order": "the ground state's order (spins opposed in none of the Gd1–Gd1 pairs at 3.37 Å, 1/3 of the Gd1–Gd2 pairs at 3.56 Å and 2/3 of the Gd2–Gd2 pairs at 4.61 Å)", "energy_meV_per_magnetic_atom": -0.8}, {"order": "parallel spins", "energy_meV_per_magnetic_atom": 0}, {"order": "spins opposed in none of the Gd1–Gd1 pairs at 3.37 Å, 1/3 of the Gd1–Gd2 pairs at 3.56 Å and 1/3 of the Gd2–Gd2 pairs at 4.61 Å", "energy_meV_per_magnetic_atom": 2.4}, {"order": "spins opposed in all of the Gd1–Gd1 pairs at 3.37 Å, half of the Gd1–Gd2 pairs at 3.56 Å and none of the Gd2–Gd2 pairs at 4.61 Å", "energy_meV_per_magnetic_atom": 57}]}, "structure": {"cell": {"a": 5.457, "c": 6.757}, "sites": [["Gd", "2a", 0, 0, 0], ["Gd", "2c", "1/3", "2/3", 0.25], ["Tl", "2d", "1/3", "2/3", 0.75]], "relaxed_in": "r²SCAN", "starting_structure": "a measured one from the Crystallography Open Database"}, "ground_state": {"method": "r²SCAN", "program": "dft", "energy_above_hull_meV_per_atom": 0}, "notes_on_the_results": {"notes": ["By their coarse meshes of k-points, the list's energies can be several meV off.", "Spins are parallel out to 3.38 Å, and opposed in 1/3 of the Gd1–Gd2 pairs at 3.58 Å and in 2/3 of the Gd2–Gd2 pairs at 4.62 Å. The spins form (100) layers 1.6 Å apart, three up and three down.", "This is the lowest state found from ten collinear starts. The list's distances and energies, per Gd, are from rougher runs with fewer k-points, on the structure relaxed from parallel spins. With the two compared states relaxed and with the full k-points, this state lies 4.6 meV per Gd below parallel spins. The list leaves out further states, from +40 up.", "In its magnetic order, a distortion strains the crystal by up to 1.0% and shifts atoms by up to 0.04 Å, which is averaged out in the structure that is given."]}}